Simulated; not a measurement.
{"formula": "Cu3SbS2", "space_group": "C2/m", "property": "optical response and colour of a metal", "method": {"name": "r²SCAN", "program": "dft", "known_error": "In our tests on 21 metals, its reflectance near 633 nm missed the measured one by 4 percentage points in the median, but by 19 to 28 in copper, TiN and AuAl₂, and in an earlier test by 38 in VN."}, "notes": ["The spectrum is that of independent particles, without local fields or spin–orbit coupling. The free electrons' damping isn't calculated, but taken as 0.1 eV. The transitions between bands are smeared by 0.1 eV, and their lifetimes, which would smooth peaks and dips, are left out.", "A reflectance is a flat surface's at normal incidence, and the colour is that of its mirror reflection in daylight. They and ε are means over polarisations. The film is free-standing and has that mean ε, and the sunlight is AM1.5G. The sphere is far smaller than the wavelength, and a value for a range is a mean over photon energy.", "r²SCAN puts the filled d bands of Cu too high, so any transitions from them begin too low, in a true metal by some tenths of an eV.", "The lowest plasmon is taken as the first energy at which ε₁ rises through zero with an ε₂ under 2, or under 5 if that zero is sharp. The strongest peak of energy loss can lie far higher. Over 8 eV ε₁ often grazes zero, so the plasmon can be many eV wide, and another zero could have counted. Its energy hasn't been tested against measurement."], "values": {"unscreened_plasma_energy_of_free_electrons_eV": 3.27, "least_unscreened_plasma_energy_over_polarisations_eV": 2.07, "polarisation_of_plasmon_and_onset": "in the direction in which the crystal conducts best", "lowest_plasmon_eV": 17.53, "interband_onset_eV": null, "reflectance_percent": {"450 nm": 33, "550 nm": 37, "633 nm": 40, "650 nm": 41}, "permittivity_at_633_nm": {"ε1": 1.4, "ε2": 11}, "interband_ε2": {"0.5 eV": 26, "0.75 eV": 24, "1 eV": 16, "1.25 eV": 15, "1.5 eV": 10, "2 eV": 11, "3 eV": 6.4, "5 eV": 6.9}, "colour_CIELAB": {"L*": 67, "a*": 2, "b*": 5, "C*": 6}, "sunlight_absorbed_by_an_opaque_piece_percent": 53, "daylight_through_a_10_nm_film_percent": 42, "width_of_hyperbolic_range_eV": 0.0, "absorption_of_a_small_sphere_in_water_um2_per_um3": {"400 to 700 nm": 24, "700 to 1350 nm": 11}, "mean_interband_ε2_from_800_to_2500_nm": 18}, "structure": {"cell": {"a": 20.608, "b": 3.813, "c": 5.924, "beta": 106.2}, "sites": [["Cu", "4i", 0.0527, 0, 0.1912], ["Cu", "4i", 0.2723, 0, 0.2044], ["Cu", "4i", 0.3867, 0, 0.1064], ["Sb", "4i", 0.3743, 0, 0.5701], ["S", "4i", 0.0564, 0, 0.8077], ["S", "4i", 0.2865, 0, 0.8086]], "relaxed_in": "r²SCAN", "starting_structure": "a calculated one from the Alexandria database"}, "ground_state": {"method": "r²SCAN", "program": "dft", "energy_above_hull_meV_per_atom": 98, "magnetic_order": "none"}, "notes_on_the_results": {"notes": ["The free electrons' plasma energy is 3.27 eV (4.0 along b, 3.4 perpendicular to the ab plane and 2.1 along a). The plasmon is given for light polarised in the direction in which the crystal conducts best. That polarisation's ε₁ first rises through zero at 2.16 eV, but with an ε₂ of 6.2 that is too damped to count as a plasmon. The lowest zero that is sharp, or has little loss, is the plasmon at 17.53 eV.", "Up to 8 eV, the mean ε₂ of the transitions between bands has a local peak of 7.3 at 4.7 eV. For light polarised in the direction in which the crystal conducts best, the ε₂ of the transitions between bands is already over 1 at 0.3 eV, the lowest energy that is looked at, so no onset is given. A clear window, in which it stays under 1 just above the plasmon, is looked for only where the plasmon lies under 5 eV.", "At 633 nm, by axis, ε is −1.2 + 6.4i along b, 0.65 + 7.9i nearly perpendicular to the bc plane and 4.9 + 19i at 9° from c. Depending on the polarisation, the reflectance runs from 30 to 51%, a contrast of 21 points.", "Between 0.5 and 5 eV, a small sphere of it in water absorbs with its most prominent peak at 3.08 eV, where its cross-section for each volume is 31 μm² per μm³ and ε is 0.65 + 4.0i for the polarisation that absorbs most. By 5 eV that cross-section has risen further, to 44. The sphere's plasmon needs ε₁ near −3.5 and a small ε₂.", "From 0.56 eV to 4.01 eV, ε₁ is negative for one polarisation and positive for another, and that is the widest of several such stretches. But to count as hyperbolic it has to be larger in size than ε₂ in both, and no such range is 0.05 eV wide. Within that stretch it comes nearest at 1.08 eV, where ε is −10 + 12i at 53° from a and 12 + 21i at 37° from c."]}, "run_times": {"this_property": ["r²SCAN single point with independent-particle optics (12 atoms, 288 k-points, 152 bands, k·p interpolation between the k-points): 83 s on 16 vCPUs (Intel Xeon)."]}}